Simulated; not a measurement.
{"formula": "Y3Rh2Ge3", "space_group": "Cmcm", "property": "plasma frequency and Fermi velocity", "method": {"name": "r²SCAN", "program": "The DFT code and BoltzTraP2 26.3.1", "known_error": "In our tests on 28 metals, its plasma frequencies missed the measured ones by 13% in the median and were mostly too high, most of all in the magnets Fe and FeSn, at 1.7 and 2.6 times the measured."}, "notes": ["BoltzTraP2 interpolated the bands from 303 irreducible k-points. The sums over the Fermi surface are at 300 K, without spin–orbit coupling. The plasma frequency is Drude's, unscreened. All electrons are taken to have one mean free path λ, which isn't calculated. Correlations that make electrons heavier are left out."], "values": {"plasma_frequency_eV": 2.89, "rms_fermi_velocity_1e5_m_per_s": 4.08, "resistivity_times_mean_free_path_1e-16_ohm_m2": 26.4, "lowest_plasma_frequency_eV": 2.04, "highest_plasma_frequency_eV": 3.83, "resistivity_times_mean_free_path_along_best_axis_1e-16_ohm_m2": 17.5, "resistivity_times_mean_free_path_along_worst_axis_1e-16_ohm_m2": 41.5}, "structure": {"cell": {"a": 4.277, "b": 10.525, "c": 14.235}, "sites": [["Y", "4c", 0, 0.142, 0.25], ["Y", "8f", 0, 0.4155, 0.1099], ["Rh", "8f", 0, 0.2963, 0.5979], ["Ge", "4c", 0, 0.8419, 0.25], ["Ge", "8f", 0, 0.1198, 0.0373]], "relaxed_in": "r²SCAN", "starting_structure": "a calculated one from the Alexandria database"}, "ground_state": {"method": "r²SCAN", "program": "dft", "energy_above_hull_meV_per_atom": 4, "magnetic_order": "none"}, "notes_on_the_results": {"notes": ["The plasma frequency is 3.83 eV along a, 2.49 along b and 2.04 along c, with a root mean square of 2.89. On their own k-mesh, these sums have 0.39 states per eV and atom at the Fermi level.", "The resistivity times λ is 17.5 × 10⁻¹⁶ Ω m² along a, 30.6 along b and 41.5 along c, with a harmonic mean of 26.4."]}, "run_times": {"this_property": ["r²SCAN single point with band energies, 5 runs (16 atoms, 180 k-points): from 8 s (bands at 60 k-points) to 49 s (bands at 320 k-points) on 16 vCPUs (AMD EPYC), summing to 2.3 min.", "BoltzTraP2, band interpolation and Boltzmann transport, 3 runs (16 atoms, 9 bands): from 2 s (60 irreducible k-points) to 4 s (303 irreducible k-points) on 4 vCPUs (AMD EPYC), summing to 9 s.", "Together these used 37 vCPU-minutes."]}}